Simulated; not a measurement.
{"series": "XPS lines: F at the O vacancy of amorphous InGaZnO₄ in a stack of amorphous Al₂O₃ on amorphous InGaZnO₄, by its depth at interface 1, amorphous InGaZnO₄ under amorphous Al₂O₃", "what_changes": "its depth, and with it the local bonds and strain, which differ from site to site. The atom with the hole differs too, as each member says", "about": "These values are gathered from the members' own records, and the series may have further members that aren't given here. A pair of members is compared in the methods that have both. The methods disagree on it if two put it in opposite orders, each by more than any stated margin, and it's otherwise too close to tell if one is within that margin. Signs are counted likewise. A percentage is null where the mean size is within the margin. Agreement between methods doesn't show that they're right.", "quantities": [{"quantity": "the added atom's F 1s binding energy from the valence edge of amorphous InGaZnO₄, in eV, with the defect in charge +1", "methods_and_checks": ["XPS binding energies by ΔSCF in VASP 6.6.1, with plane waves to 420 eV and PAW potentials, in the screened hybrid HSE06, the meta-GGA r²SCAN and the GGA PBEsol, each self-consistent. A binding energy is the total energy with one core electron taken from one atom, less the ground state's, with the atoms held. The valence electrons relax about the hole. The hole is spherical and has no spin, and the other core electrons are frozen, so there are no multiplets, spin–orbit splittings, satellites or widths. The structures were relaxed beforehand in our DFT code's HSE06. The runs have the one k-point (¼, ¼, ¼). The electron leaves the cell, and the hole's periodic images are removed by this study's own solution of Komsa and Pasquarello's model, with the layers' calculated optical permittivities. That leaves a lone hole at its nearest interface, with the thick layer on each side going on for ever, and with any layer of under 8.5 Å between them as it is. No layer has free carriers. The defect has the lowest form that a search found near its site, from starts that were built by rule or proposed by learned potentials. It's named as it was built, and its bonds show what it became. Only a few of the added and near atoms have a hole. Most near ones were picked for a bond to an added atom or for the largest change of their potential in our DFT code, so they aren't typical. Each charge has the spin that a search for lower electronic states found in our DFT code, and keeps it with the hole. Of the charges that stayed at the defect, those given are up to three that HSE06 has lowest as the Fermi level crosses the upper half of the gap of amorphous InGaZnO₄, with the one at its top, and the neutral one of a bare O vacancy. None under −4 was tried, and those over +4 only for some impurities and added protons. The defect's own images are removed by that model too, with static permittivities, and its cell is lined up with the clean stack at the far atoms. Each binding energy is calculated as a difference from the same line in a gas, and put on an absolute scale by the measured F 1s at 694.23 eV in HF (as given in Huang, J. Chem. Theory Comput., 20, 7990, 2024). A shift uses no measured value. The valence edge of amorphous InGaZnO₄ is its bulk's, at the layer's middle in the clean stack, in each functional's own bands, and a crystal's includes spin–orbit coupling. Its distance from this cell's last filled level is our DFT code's, with r²SCAN's for PBEsol. A measurement from the Fermi level is higher by that level's height over the edge. Against measurements, this study's HSE06 values (r²SCAN's at metals) were off on average by 0.32 eV (28.4%) in 55 shifts of atoms at interfaces or defects (with the right sign in 50 of the 51 of 0.3 eV or more), 0.33 eV (12.1%) in 16 shifts between layers (with the right sign in 16 of the 16 of 0.3 eV or more) and 0.42 eV (42% of a typical shift of 1 eV) in 38 lines counted from another element's or from a metal's Fermi level. Our marks are 25% with nine right signs in ten for each of the first two groups, and 0.5 eV for the third. By those, the first misses. Without GeO₂'s values, whose miss led us to change Ge's PAW file, the first group was 0.29 eV (26.6%) off, and the first misses. 49 more measured values have no calculated one. A measured peak's assignment to a bonding is itself often inferred, and some were measured on another shell, as Ga's and Ge's 3d. As a test of the frozen core, HSE06's shifts between gas molecules were set against all-electron ΔSCF in PySCF: F 1s was, on average over 9 shifts, 0.05 eV (3%) off, mostly too large. Each value is one atom's, in one small model, and atoms of one bonding differ by a few tenths of an eV in a glass. The core is frozen but for the hole."], "members": [{"member": "a vacancy of O, with F (built at O74), 2.3 Å into the amorphous InGaZnO₄ from interface 1: F271, added, with bonds to one Ga and one Zn", "HSE06": 682.97, "r²SCAN": 683.82, "PBEsol": 683.88}, {"member": "a vacancy of O, with F (built at O75), 6.0 Å into the amorphous InGaZnO₄ from interface 1: F271, added, with bonds to one In and one Zn", "note": "With the defect in charge +1, 4 bonds beyond the defect's own atoms have formed or broken, so the changes include a rearrangement of the stack.", "HSE06": 682.44, "r²SCAN": 683.33, "PBEsol": 683.45}], "agreement": {"margin": 0.1, "all methods": {"on_each_member's_sign": {"agree": 2, "disagree": 0}, "on_each_pair's_order": {"agree": 1, "disagree": 0}}, "r²SCAN against HSE06": {"on_each_member's_sign": {"agree": 2, "disagree": 0}, "on_each_pair's_order": {"agree": 1, "disagree": 0}, "mean_difference": 0.87, "mean_absolute_difference_as_percent_of_the_mean_size": 0.1, "mean_absolute_difference_in_changes_between_members_as_percent_of_their_mean_size": 7.5}, "PBEsol against HSE06": {"on_each_member's_sign": {"agree": 2, "disagree": 0}, "on_each_pair's_order": {"agree": 1, "disagree": 0}, "mean_difference": 0.96, "mean_absolute_difference_as_percent_of_the_mean_size": 0.1, "mean_absolute_difference_in_changes_between_members_as_percent_of_their_mean_size": 18.9}}}, {"quantity": "the change that the defect makes in an atom's O 1s binding energy, in eV, with the defect in charge +1", "methods_and_checks": ["XPS binding energies by ΔSCF in VASP 6.6.1, with plane waves to 420 eV and PAW potentials, in the screened hybrid HSE06, the meta-GGA r²SCAN and the GGA PBEsol, each self-consistent. A binding energy is the total energy with one core electron taken from one atom, less the ground state's, with the atoms held. The valence electrons relax about the hole. The hole is spherical and has no spin, and the other core electrons are frozen, so there are no multiplets, spin–orbit splittings, satellites or widths. The structures were relaxed beforehand in our DFT code's HSE06. The runs have the one k-point (¼, ¼, ¼). The electron leaves the cell, and the hole's periodic images are removed by this study's own solution of Komsa and Pasquarello's model, with the layers' calculated optical permittivities. That leaves a lone hole at its nearest interface, with the thick layer on each side going on for ever, and with any layer of under 8.5 Å between them as it is. No layer has free carriers. The defect has the lowest form that a search found near its site, from starts that were built by rule or proposed by learned potentials. It's named as it was built, and its bonds show what it became. Only a few of the added and near atoms have a hole. Most near ones were picked for a bond to an added atom or for the largest change of their potential in our DFT code, so they aren't typical. Each charge has the spin that a search for lower electronic states found in our DFT code, and keeps it with the hole. Of the charges that stayed at the defect, those given are up to three that HSE06 has lowest as the Fermi level crosses the upper half of the gap of amorphous InGaZnO₄, with the one at its top, and the neutral one of a bare O vacancy. None under −4 was tried, and those over +4 only for some impurities and added protons. The defect's own images are removed by that model too, with static permittivities, and its cell is lined up with the clean stack at the far atoms. Each binding energy is calculated as a difference from the same line in a gas, and put on an absolute scale by the measured O 1s at 539.9 eV in H₂O (as given in Huang, J. Chem. Theory Comput., 20, 7990, 2024). A shift uses no measured value. The valence edge of amorphous InGaZnO₄ is its bulk's, at the layer's middle in the clean stack, in each functional's own bands, and a crystal's includes spin–orbit coupling. Its distance from this cell's last filled level is our DFT code's, with r²SCAN's for PBEsol. A measurement from the Fermi level is higher by that level's height over the edge. Against measurements, this study's HSE06 values (r²SCAN's at metals) were off on average by 0.32 eV (28.4%) in 55 shifts of atoms at interfaces or defects (with the right sign in 50 of the 51 of 0.3 eV or more), 0.33 eV (12.1%) in 16 shifts between layers (with the right sign in 16 of the 16 of 0.3 eV or more) and 0.42 eV (42% of a typical shift of 1 eV) in 38 lines counted from another element's or from a metal's Fermi level. Our marks are 25% with nine right signs in ten for each of the first two groups, and 0.5 eV for the third. By those, the first misses. Without GeO₂'s values, whose miss led us to change Ge's PAW file, the first group was 0.29 eV (26.6%) off, and the first misses. 49 more measured values have no calculated one. A measured peak's assignment to a bonding is itself often inferred, and some were measured on another shell, as Ga's and Ge's 3d. Of the shifts in the first two groups, O's 12 were 0.50 eV (32.1%) off. As a test of the frozen core, HSE06's shifts between gas molecules were set against all-electron ΔSCF in PySCF: O 1s was, on average over 15 shifts, 0.02 eV (1%) off. Each value is one atom's, in one small model, and atoms of one bonding differ by a few tenths of an eV in a glass. The core is frozen but for the hole."], "members": [{"member": "a vacancy of O, with F (built at O74), 2.3 Å into the amorphous InGaZnO₄ from interface 1: O268, 2.7 Å from the defect's centre, with bonds to two Ga and one Al", "HSE06": 0.97, "r²SCAN": 0.93, "PBEsol": 0.87}, {"member": "a vacancy of O, with F (built at O75), 6.0 Å into the amorphous InGaZnO₄ from interface 1: O237, 2.7 Å from the defect's centre, with bonds to two In and two Zn", "note": "With the defect in charge +1, 4 bonds beyond the defect's own atoms have formed or broken, so the changes include a rearrangement of the stack.", "HSE06": 0.5, "r²SCAN": 0.47, "PBEsol": 0.42}], "agreement": {"margin": 0.1, "all methods": {"on_each_member's_sign": {"agree": 2, "disagree": 0}, "on_each_pair's_order": {"agree": 1, "disagree": 0}}, "r²SCAN against HSE06": {"on_each_member's_sign": {"agree": 2, "disagree": 0}, "on_each_pair's_order": {"agree": 1, "disagree": 0}, "mean_difference": -0.035, "mean_absolute_difference_as_percent_of_the_mean_size": 4.8, "mean_absolute_difference_in_changes_between_members_as_percent_of_their_mean_size": 2.1}, "PBEsol against HSE06": {"on_each_member's_sign": {"agree": 2, "disagree": 0}, "on_each_pair's_order": {"agree": 1, "disagree": 0}, "mean_difference": -0.09, "mean_absolute_difference_as_percent_of_the_mean_size": 12.2, "mean_absolute_difference_in_changes_between_members_as_percent_of_their_mean_size": 4.3}}}, {"quantity": "the change that the defect makes in an atom's Zn 2p binding energy, in eV, with the defect in charge +1", "methods_and_checks": ["XPS binding energies by ΔSCF in VASP 6.6.1, with plane waves to 420 eV and PAW potentials, in the screened hybrid HSE06, the meta-GGA r²SCAN and the GGA PBEsol, each self-consistent. A binding energy is the total energy with one core electron taken from one atom, less the ground state's, with the atoms held. The valence electrons relax about the hole. The hole is spherical and has no spin, and the other core electrons are frozen, so there are no multiplets, spin–orbit splittings, satellites or widths. The structures were relaxed beforehand in our DFT code's HSE06. The runs have the one k-point (¼, ¼, ¼). The electron leaves the cell, and the hole's periodic images are removed by this study's own solution of Komsa and Pasquarello's model, with the layers' calculated optical permittivities. That leaves a lone hole at its nearest interface, with the thick layer on each side going on for ever, and with any layer of under 8.5 Å between them as it is. No layer has free carriers. The defect has the lowest form that a search found near its site, from starts that were built by rule or proposed by learned potentials. It's named as it was built, and its bonds show what it became. Only a few of the added and near atoms have a hole. Most near ones were picked for a bond to an added atom or for the largest change of their potential in our DFT code, so they aren't typical. Each charge has the spin that a search for lower electronic states found in our DFT code, and keeps it with the hole. Of the charges that stayed at the defect, those given are up to three that HSE06 has lowest as the Fermi level crosses the upper half of the gap of amorphous InGaZnO₄, with the one at its top, and the neutral one of a bare O vacancy. None under −4 was tried, and those over +4 only for some impurities and added protons. The defect's own images are removed by that model too, with static permittivities, and its cell is lined up with the clean stack at the far atoms. Each binding energy is calculated as a difference from the same line in a gas, and put on an absolute scale by the measured Zn 2p₃/₂ at 1029.1 eV in Zn (as given in J. Chem. Phys., 68, 696, 1978). A shift uses no measured value. The valence edge of amorphous InGaZnO₄ is its bulk's, at the layer's middle in the clean stack, in each functional's own bands, and a crystal's includes spin–orbit coupling. Its distance from this cell's last filled level is our DFT code's, with r²SCAN's for PBEsol. A measurement from the Fermi level is higher by that level's height over the edge. Against measurements, this study's HSE06 values (r²SCAN's at metals) were off on average by 0.32 eV (28.4%) in 55 shifts of atoms at interfaces or defects (with the right sign in 50 of the 51 of 0.3 eV or more), 0.33 eV (12.1%) in 16 shifts between layers (with the right sign in 16 of the 16 of 0.3 eV or more) and 0.42 eV (42% of a typical shift of 1 eV) in 38 lines counted from another element's or from a metal's Fermi level. Our marks are 25% with nine right signs in ten for each of the first two groups, and 0.5 eV for the third. By those, the first misses. Without GeO₂'s values, whose miss led us to change Ge's PAW file, the first group was 0.29 eV (26.6%) off, and the first misses. 49 more measured values have no calculated one. A measured peak's assignment to a bonding is itself often inferred, and some were measured on another shell, as Ga's and Ge's 3d. As a test of the frozen core, HSE06's shifts between gas molecules were set against all-electron ΔSCF in PySCF: Zn 2p was, on average over 2 shifts, 0.07 eV (5%) too small. Each value is one atom's, in one small model, and atoms of one bonding differ by a few tenths of an eV in a glass. The core is frozen but for the hole."], "members": [{"member": "a vacancy of O, with F (built at O74), 2.3 Å into the amorphous InGaZnO₄ from interface 1: Zn44, bonded to the added F, with bonds to three O and one F", "HSE06": 0.66, "r²SCAN": 0.62, "PBEsol": 0.56}, {"member": "a vacancy of O, with F (built at O75), 6.0 Å into the amorphous InGaZnO₄ from interface 1: Zn50, 2.4 Å from the defect's centre, with bonds to four O", "note": "With the defect in charge +1, 4 bonds beyond the defect's own atoms have formed or broken, so the changes include a rearrangement of the stack.", "HSE06": 0.24, "r²SCAN": 0.22, "PBEsol": 0.2}], "agreement": {"margin": 0.1, "all methods": {"on_each_member's_sign": {"agree": 2, "disagree": 0}, "on_each_pair's_order": {"agree": 1, "disagree": 0}}, "r²SCAN against HSE06": {"on_each_member's_sign": {"agree": 2, "disagree": 0}, "on_each_pair's_order": {"agree": 1, "disagree": 0}, "mean_difference": -0.03, "mean_absolute_difference_as_percent_of_the_mean_size": 6.7, "mean_absolute_difference_in_changes_between_members_as_percent_of_their_mean_size": 4.8}, "PBEsol against HSE06": {"on_each_member's_sign": {"agree": 2, "disagree": 0}, "on_each_pair's_order": {"agree": 1, "disagree": 0}, "mean_difference": -0.07, "mean_absolute_difference_as_percent_of_the_mean_size": 15.6, "mean_absolute_difference_in_changes_between_members_as_percent_of_their_mean_size": 14.3}}}]}